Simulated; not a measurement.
{"step": "HfCpCl3* + SiCl3* → HfCpCl2* + SiCl4*", "abbreviations": {"Cp": "cyclopentadienyl, C5H5"}, "face": "HfSi(210)", "about": "Part of a network of reactions for the thermal atomic layer deposition of HfSi on itself. The slab was cut from the crystal at rev-vdW-DF2's lattice (a = 6.878, b = 3.778, c = 5.234 Å), and is 6.0 Å thick, with its lowest 42% of atoms held and Si outermost. In rev-vdW-DF2 it had the lowest surface energy of 39 endings of 9 low-index faces that aren't polar, each in its smallest cell, at chemical potentials midway between those of the film's equilibria with its two neighbouring solids. In rev-vdW-DF2's tests of this slab with Cl, CO and an adatom, a finer k-mesh than the energies' moved an energy of adsorption by up to 0.004 eV (0.2%), a wider cell (where the site was the same) by 0.009 eV (0.5%), and more held layers by 0.07 eV (4.1%), where the percentages are of those energies' mean size.", "method": "Plane-wave PAW DFT in our DFT code. rev-vdW-DF2 made the structures and vibrations, from starts that learned potentials proposed, and r²SCAN+rVV10, optB88-vdW and RPBE are single points on those structures. optB88-vdW is close kin to rev-vdW-DF2, so their agreement shows little, and RPBE has no dispersion, so it binds large fragments too weakly. A star marks what is adsorbed. Each fragment is alone in its cell on a clean face, where a film that grows is crowded and rough. Energies are electronic, with no zero-point energy unless they say so. The slab is Hf48Si48, with its lowest 40 atoms held, in a cell of 2.14 nm² by 25 Å, with a dipole correction. Its k-mesh is 2×2 shifted for structures and 2×2 shifted for energies, which are extrapolated from a Gaussian smearing of 0.2 eV. Each energy had a search for lower electronic states. rev-vdW-DF2's also tested for a magnet, and the other methods have spin only where it found one. Wavenumbers are with the slab held still, so by the reduced mass the stretch of a bond to one of its atoms is too low, by up to about half where that atom is much the lighter. Reactants and products are each at their lowest found, and apart, from runs that aren't among those timed here. For a metal complex that any cycle doses, a whole silane, H2, O2, O3 and N2O, that is only among the forms in which it lands from the gas. Atoms count as bonded within 1.22 times the sum of their covalent radii plus 0.1 Å, and hollows of different stacking aren't told apart.", "search": "The learned potential PET-MAD began 36 scans and 80 guesses with the bonds half made, and refined the lowest, which it also tried at 24 other places. Another learned potential climbed from 32 copies of the lowest tops. DFT tried 1 of the lowest paths, and a lower one may exist. Moves between sites and conformers are taken to be faster than the step. One calculator jumped between all these structures, which is the likely cause of any warning on its trajectory's energy.", "known_errors": ["Against 15 barriers of small molecules on Ru, Rh, Ir and NiAl, derived from measurements (three are those of functionals that match molecular beams, one of them RPBE), the mean absolute error was 0.41 eV (46% of the mean size) in rev-vdW-DF2, 0.50 (55%) in r²SCAN+rVV10, 0.35 (39%) in optB88-vdW and 0.16 (18%) in RPBE. On average rev-vdW-DF2 put the 7 from the gas 0.56 eV (77%) too low, the 5 splittings on the surface 0.29 eV (31%) too low and the 3 recombinations 0.28 eV (22%) too high. In rev-vdW-DF2, 29 differences between them of over 0.2 eV (0.87 on average) were 58% off, and 86% had the right sign. So rev-vdW-DF2 missed our pass mark (0.2 eV and 25%, with differences under 50% off and 85% right in sign). RPBE met it. Trends between faces are barely tested. No measured case had a halogen, a precursor or a large ligand, or was on Mo or a silicide.", "In all 26 whole reactions that were checked against tabulated enthalpies (of metal halides, carbonyls and RuO₄), all four methods put the way from the gaseous precursor to the film too far uphill, by a mean 1.6 to 1.9 eV a molecule (47% to 57% of the mean size). Their spread doesn't show this error, and how it's shared among the steps is unknown.", "A random 162 steps were searched again on PET-MAD alone, about three times as hard and from another seed. In rev-vdW-DF2 its top was over 0.1 eV lower (about 14% of a typical barrier) in 24, and that much higher in 11. Only 10 of the lower ones were converged saddles that lead to the products, and those were at most 0.5 eV lower.", "As a test of the program alone, VASP made r²SCAN+rVV10 single points on the same structures for 1099 steps of smaller fragments without spin. Its barriers differed from our DFT code's by a mean 0.004 eV (0.6% of their mean size), and by at most 0.03."], "outcome": "The top is a saddle that was converged on DFT's forces, with a negative curvature along its mode. DFT relaxations from its two sides gave the structures before and after it. Those could stop at 0.05 eV/Å, so either may be a shelf and no true minimum.", "top_above_the_reactants_eV": {"rev-vdW-DF2": 1.38, "r²SCAN+rVV10": 1.43, "optB88-vdW": 1.38, "RPBE": 1.46, "range": "0.08 eV, 6% of their mean size (0.05 eV without RPBE)"}, "reaction_energy_eV": {"rev-vdW-DF2": 1.93, "r²SCAN+rVV10": 1.77, "optB88-vdW": 1.92, "RPBE": 1.22, "range": "0.71 eV, 42% of their mean size (0.16 eV without RPBE)", "signs": "agree"}, "rates": {"about": "By transition-state theory, at kT/h over the highest in free energy of the top and the two sides, with no tunnelling, diffusion or count of equivalent paths. Where two fragments meet, a constant is per site, and is to be multiplied by both coverages. The adsorbate's atoms vibrate harmonically on a rigid slab, with imaginary modes and those under 50 cm⁻¹ raised to that, which understates the entropy of what is loosely bound.", "°C": [200, 300, 400], "forward": {"rev-vdW-DF2_zero_point_change_to_the_top_eV": -0.01, "rev-vdW-DF2_prefactor_over_the_top_at_300_°C_per_s": "2.6e+12", "log10_rate_constant_per_s": {"rev-vdW-DF2": [-6.8, -3.1, -0.5], "r²SCAN+rVV10": [-5.1, -1.7, 0.7], "optB88-vdW": [-6.7, -3.0, -0.5], "RPBE": [-3.0, -0.3, 1.6], "range": [3.8, 2.8, 2.1], "range_without_RPBE": [1.7, 1.4, 1.2]}}, "backward": {"rev-vdW-DF2_zero_point_change_to_the_top_eV": -0.03, "rev-vdW-DF2_prefactor_over_the_top_at_300_°C_per_s": "3.0e+11", "log10_rate_constant_per_s": {"rev-vdW-DF2": [13.0, 13.1, 13.1], "r²SCAN+rVV10": [13.0, 13.1, 13.1], "optB88-vdW": [13.0, 13.1, 13.1], "RPBE": [9.2, 9.7, 10.0], "range": [3.8, 3.4, 3.1], "range_without_RPBE": [0.0, 0.0, 0.0]}}}, "in_rev-vdW-DF2": {"apart": {"HfCpCl3*": "Hf to 3 Hf and 2 Si; Cl to 1 Hf (×3)", "SiCl3*": "Si to 1 Hf; Cl to 1 Hf (×2)", "HfCpCl2*": "Hf to 3 Hf and 2 Si; Cl to 1 Hf (×2)", "SiCl4*": "Cl to 1 Hf"}, "along_the_path": {"before": {"eV_against_the_top_on_the_structures_mesh": -0.11, "parting_Hf1–Cl13_Å": 2.68, "forming_Cl13–Si16_Å": 3.42, "bonded": "Hf to 3 Hf and 2 Si; Cl to 1 Hf (×5); Si to 1 Si"}, "top": {"eV_against_the_top_on_the_structures_mesh": 0.0, "parting_Hf1–Cl13_Å": 3.4, "forming_Cl13–Si16_Å": 3.03, "bonded": "Hf to 3 Hf and 2 Si; Cl to 1 Hf (×5); Si to 1 Si"}, "after": {"eV_against_the_top_on_the_structures_mesh": -0.03, "parting_Hf1–Cl13_Å": 3.92, "forming_Cl13–Si16_Å": 2.72, "bonded": "Hf to 2 Hf and 2 Si; Cl to 1 Hf (×5); Si to 1 Si"}}, "at_the_top": {"bonds_to_the_slab_Å": {"Hf1–Si(s)": [2.75, 2.84], "Hf1–Hf(s)": [3.32, 3.73, 3.74], "Cl12–Hf(s)": [2.74], "Cl13–Hf(s)": [2.45], "Cl14–Hf(s)": [2.52], "Si16–Si(s)": [2.46], "Cl17–Hf(s)": [2.84], "Cl18–Hf(s)": [2.72]}, "own_bonds_Å": {"Hf1–C2": 2.48, "Hf1–C4": 2.54, "C2–C4": 1.42, "Hf1–C6": 2.53, "C4–C6": 1.41, "Hf1–C8": 2.49, "C6–C8": 1.43, "Hf1–C10": 2.47, "C2–C10": 1.43, "C8–C10": 1.42, "Hf1–Cl12": 2.49, "Hf1–Cl14": 2.52, "Cl15–Si16": 2.1, "Si16–Cl17": 2.16, "Si16–Cl18": 2.24}, "bader_charge_e": -1.14, "bader_charges_e": {"Hf1": 1.84, "C2": -0.18, "C4": -0.14, "C6": -0.14, "C8": -0.15, "C10": -0.15, "Cl12": -0.68, "Cl13": -0.66, "Cl14": -0.66, "Cl15": -0.71, "Si16": 1.61, "Cl17": -0.76, "Cl18": -0.71}, "work_function_eV": {"clean": 4.4, "with_it": 4.45}, "d_band_centre_of_the_bonded_atoms_when_clean_eV": 1.41, "largest_move_of_a_slab_atom_Å": 0.18, "wavenumbers_cm-1": "53i 46 50 59 67 76 80 86 91 96 112 121 123 134 144 164 164 169 173 206 225 254 262 266 271 281 288 342 384 470 593 596 784 800 806 831 832 880 895 999 1013 1051 1056 1123 1244 1353 1363 1420 1430 3133 3138 3152 3157 3166", "structure_Å": "Hf1 0.00 0.00 1.88; C2 -2.07 -0.15 3.25; H3 -2.98 0.31 2.89; C4 -1.68 -1.50 3.07; H5 -2.25 -2.25 2.53; C6 -0.44 -1.70 3.71; H7 0.14 -2.62 3.72; C8 -0.06 -0.47 4.33; H9 0.85 -0.29 4.90; C10 -1.07 0.49 4.05; H11 -1.09 1.52 4.39; Cl12 1.43 2.04 2.03; Cl13 -1.77 2.89 2.10; Cl14 2.21 -1.19 2.17; Cl15 -4.54 2.36 4.13; Si16 -4.80 2.87 2.10; Cl17 -6.96 2.70 1.96; Cl18 -4.71 5.11 2.18; Si(s) -0.25 0.27 -0.84; Hf(s) 1.67 2.14 -0.69; Hf(s) 2.15 -1.17 -0.35; Hf(s) -1.61 2.54 -0.32; Si(s) -0.50 -2.07 0.00; Si(s) -4.24 1.58 0.07; Hf(s) -6.60 3.07 -0.83; Hf(s) -5.33 6.11 -0.27"}}, "notes": ["SiCl4* is taken as it lands from the gas, with no full bond from its Si to the slab. A form with one may be much lower, and may be the one in which it lands on another face.", "Whatever has over nine atoms other than H is in a wider cell than the rest. Each energy is taken against its own cell's clean slab.", "In rev-vdW-DF2, r²SCAN+rVV10, optB88-vdW the top lies below the reactants or the products, so the barrier is only the rise to the higher of those."], "notes_on_the_results": {"doubts": ["The minimum just after the top lies 0.57 eV below the products apart, so the way back from there is that much higher."]}, "run_times": ["a search for a fragment's poses with the learned potential PET-MAD (110 atoms): 1,061 s on 16 vCPUs (AMD EPYC).", "a search for a step's saddles with the learned potential PET-MAD (114 atoms): 4,126 s on 16 vCPUs (AMD EPYC).", "rev-vdW-DF2 search for a saddle and its ends in our DFT code, with the learned potential PET-MAD choosing the steps, 2 runs (114 atoms): 2,275 to 2,604 s each on 16 vCPUs (Intel Xeon).", "rev-vdW-DF2 relaxation of a slab in our DFT code (96 atoms): 89 s on 16 vCPUs (AMD EPYC).", "rev-vdW-DF2 single point on a slab in our DFT code, with a search for lower electronic states, 3 runs (96 to 114 atoms): 130 to 369 s each on 16 vCPUs (AMD EPYC, Intel Xeon).", "r²SCAN+rVV10 single point on a slab in our DFT code, with a search for lower electronic states, 2 runs (96 to 114 atoms): 253 to 327 s each on 16 vCPUs (AMD EPYC, Intel Xeon).", "optB88-vdW single point on a slab in our DFT code, with a search for lower electronic states, 2 runs (96 to 114 atoms): 97 to 138 s each on 16 vCPUs (AMD EPYC, Intel Xeon).", "RPBE single point on a slab in our DFT code, with a search for lower electronic states, 2 runs (96 to 114 atoms): 66 to 95 s each on 16 vCPUs (AMD EPYC).", "searches for saddles and their ends with a learned potential, and not DFT (114 atoms): 43 s on one shared H100.", "rev-vdW-DF2 force constants of an adsorbate by finite differences in our DFT code, 3 runs (114 atoms): 1,569 to 3,485 s each on 16 vCPUs (AMD EPYC, Intel Xeon)."]}